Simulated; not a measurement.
{"formula": "Na2NHSO3", "space_group": "Pccn", "property": "band gap under pressure", "method": {"name": "r²SCAN, from cells of slightly less and more volume with the shape and atoms relaxed, at 0 K", "program": "dft", "known_error": "In our tests of r²SCAN on nine mostly stiff crystals without moments, the gap's dE/d ln V was on average 1.0 eV from the measured one and its dE/dP 7 meV per GPa, though a soft crystal's error per GPa can be many times that."}, "notes": ["The remaining notes are on the crystal's structure and ground state.", "The gap in r²SCAN is typically 20 to 30% too narrow, by our tests."], "values": {"gap_slope_with_pressure_meV_per_GPa": 126, "gap_slope_with_log_volume_eV": -3.42, "least_direct_gap_slope_with_log_volume_eV": -3.42, "hydrostatic_bulk_modulus_GPa": 27.1}, "structure": {"cell": {"a": 8.1, "b": 16.697, "c": 5.8}, "sites": [["Na", "8e", 0.1088, 0.1686, 0.1347], ["Na", "8e", 0.1912, 0.5287, 0.3426], ["N", "8e", 0.0956, 0.6294, 0.0636], ["H", "8e", 0.18, 0.6713, 0.0144], ["S", "8e", 0.0317, 0.1184, 0.6376], ["O", "8e", 0.0372, 0.5723, 0.6636], ["O", "8e", 0.0943, 0.196, 0.7302], ["O", "8e", 0.1721, 0.073, 0.5385]], "relaxed_in": "r²SCAN", "starting_structure": "a calculated one from the Materials Project"}, "ground_state": {"method": "r²SCAN", "program": "dft", "energy_above_hull_meV_per_atom": 90, "band_gap_eV": 4.56, "magnetic_order": "none"}, "notes_on_the_results": {"notes": ["With 2% less and more volume (steps of 0.02 in ln V), and the shape and atoms relaxed, the pressure changes by +0.57 and −0.52 GPa, which is a bulk modulus of 27.1 GPa. Each 1% of volume changes a by 0.17%, b by 0.42% and c by 0.41%.", "The r²SCAN gap changes by +71 meV when squeezed and by −66 meV when stretched, so dE/d ln V is −3.42 eV and dE/dP is 126.3 meV per GPa.", "The gap stays direct, so the least direct gap has nearly the same slope."]}, "run_times": {"this_property": ["r²SCAN relaxation in a fixed cell, 6 runs (64 atoms, 60 k-points): from 39 s (2 steps) to 2.9 min (7 steps) on 16 vCPUs (Intel Xeon), summing to 11 min.", "r²SCAN single point with band energies, 3 runs (64 atoms, 12 k-points, bands at 34 k-points): 26 to 79 s each on 16 vCPUs (Intel Xeon), summing to 2.3 min.", "Together these used 3.4 vCPU-hours."]}}